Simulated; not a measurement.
{"material": "amorphous Mg₇₀Zn₃₀", "nominal_atomic_percent": {"Mg": 70.0, "Zn": 30.0}, "how_its_cells_were_made": "The learned potential PET-MAD-S 1.6 cooled 6 melts of about 100 atoms (starting temperature 1100 to 1200 K) at 13 to 14 K/ps, with its pressure corrected to DFT's, to 45% of their starting temperature, and then to 300 K in a few ps. VASP, in r²SCAN at one k-point, without spin, then relaxed each glass's atoms and volume at 0 K. So fast a quench leaves more disorder than a real glass has, and the composition may really crystallise or unmix.", "cell": "Number 6 of 6. One cell's values scatter about the glass's.", "atoms_in_the_cell": {"Mg": 70, "Zn": 30}, "structure": {"method": "A learned potential's quench, relaxed in r²SCAN by VASP.", "cubic_cell_side_angstrom": 12.569, "positions_angstrom": {"Mg": [[11.27, 11.46, 6.08], [8.3, 0.93, 6.89], [7.76, 12.01, 2.48], [4.53, 10.02, 5.59], [11.25, 8.75, 1.0], [1.66, 7.98, 1.23], [9.79, 9.94, 11.09], [6.06, 5.58, 12.5], [9.93, 9.49, 3.61], [9.41, 11.07, 8.35], [1.96, 3.12, 10.84], [6.85, 7.37, 2.09], [0.8, 0.37, 4.45], [9.62, 2.88, 8.71], [4.82, 7.21, 9.82], [3.94, 3.07, 0.48], [1.05, 0.63, 7.41], [9.49, 6.69, 11.97], [8.14, 1.93, 4.02], [0.08, 3.19, 8.42], [2.65, 6.09, 11.6], [9.81, 2.18, 1.21], [8.06, 3.55, 11.14], [12.43, 3.05, 3.3], [5.02, 4.21, 10.22], [0.34, 11.17, 12.14], [3.47, 3.28, 3.49], [6.83, 2.44, 1.1], [11.85, 8.47, 5.84], [5.76, 5.24, 7.46], [4.35, 8.86, 2.79], [10.64, 8.06, 8.57], [3.6, 2.33, 8.21], [7.02, 9.59, 4.16], [2.77, 5.22, 8.48], [3.05, 10.7, 1.02], [10.79, 5.34, 6.79], [1.28, 4.47, 1.19], [2.22, 7.98, 4.52], [9.77, 4.42, 3.74], [2.63, 9.25, 10.9], [0.23, 1.42, 0.56], [12.42, 10.8, 8.99], [0.21, 10.2, 3.11], [0.98, 6.0, 6.33], [10.98, 2.16, 5.86], [4.59, 9.83, 8.5], [2.77, 0.72, 2.27], [1.73, 3.12, 5.85], [8.21, 4.0, 6.3], [12.43, 8.45, 10.92], [11.3, 3.74, 11.38], [10.44, 0.59, 11.09], [5.43, 1.32, 10.81], [12.57, 5.86, 9.59], [4.94, 10.95, 11.3], [6.97, 8.67, 11.55], [8.41, 6.84, 4.89], [10.67, 0.16, 3.34], [1.52, 8.22, 8.29], [5.5, 0.11, 7.93], [12.08, 6.72, 3.27], [7.74, 12.06, 12.11], [1.66, 10.51, 6.3], [3.57, 0.41, 5.39], [3.93, 6.01, 2.2], [6.42, 4.54, 3.51], [6.46, 8.07, 6.84], [2.8, 12.03, 9.48], [5.56, 2.6, 5.83]], "Zn": [[5.22, 0.21, 0.85], [7.39, 6.2, 10.01], [8.0, 8.71, 9.03], [6.33, 12.4, 5.11], [1.72, 5.24, 3.81], [8.02, 0.77, 9.64], [8.76, 11.56, 5.09], [12.36, 6.31, 12.46], [9.52, 6.92, 2.29], [3.82, 7.4, 6.92], [8.34, 4.72, 1.31], [6.11, 10.14, 1.19], [9.83, 5.41, 9.53], [10.36, 11.53, 0.85], [10.95, 4.85, 1.35], [7.01, 10.97, 9.62], [9.08, 9.11, 6.33], [8.44, 6.46, 7.65], [2.77, 0.47, 12.04], [8.59, 9.48, 1.1], [3.72, 5.18, 5.49], [4.45, 8.11, 0.15], [0.47, 0.85, 10.24], [5.35, 7.08, 4.56], [6.61, 2.68, 8.52], [7.02, 10.69, 6.94], [2.64, 10.85, 3.77], [5.43, 1.47, 3.22], [11.05, 0.65, 8.33], [4.97, 11.49, 3.11]]}}, "density": {"method": "The volume that VASP's r²SCAN gave after the learned potential's quench.", "known_error": "Against 31 measured amorphous metals it was 3% high on average, and its root-mean-square error in a change was 9%.", "g_per_cm3": 3.06}, "resistivity": {"method": "Calculated by the Kubo–Greenwood formula, in r²SCAN without spin, by our plane-wave PAW DFT code, at 500 eV on a shifted 3×3×3 mesh. The formula's delta function is broadened to a half-width of 0.1 eV at 1/e of its height. The conductivity is averaged over the axes. The structure is VASP's relaxed one, with no thermal motion, so the temperature enters only by the Fermi function. Spin–orbit coupling, localisation beyond the cell, and a real sample's impurities, voids and surfaces are left out.", "known_error": "It narrowly missed our bar on 93 measured amorphous metals with under 40% of Mn, Fe and Co. It was about 10% low on average, and the root-mean-square error of the logarithm was 26% (32% among films), against 53% for one constant. By a split made afterwards, the 71 that are based on transition metals give 21% against 28%, with 83% of clearly different pairs in the right order, where our bar is 85%. All ten that measure over 300 µΩ cm came out at 0.4 to 0.7 of that. Only one of the 93 held nitrogen, and none was a boride or phosphide of an early transition metal.", "cautions": ["Some of these results are doubtful; see the notes after them."], "at_300_k_microohm_cm": 49.6, "at_other_broadenings_microohm_cm": {"0.05 eV": 55.7, "0.2 eV": 46.4, "0.4 eV": 52.6}, "notes_on_the_results": {"cautions": ["Among the 16 checked alloys that were calculated at under 100 µΩ cm, one constant did nearly as well as this method (27% against 24%), and so good a conductor can need a larger cell."]}}, "density_of_states": {"method": "Our sums over the same levels, in r²SCAN without spin, by our plane-wave PAW DFT code, each broadened by exp(−x²/s²) with s = 0.15 eV, and counting both spins.", "known_error": "It wasn't checked against measurements. A measured Sommerfeld coefficient is larger than the bare one, by the electrons' coupling to vibrations and spins.", "at_the_fermi_level_per_ev_and_atom": 0.35}, "run_times": ["r²SCAN ground state and Kubo–Greenwood sums in our DFT code (100 atoms): 203 s on 16 vCPUs (AMD EPYC)."]}